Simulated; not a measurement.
{"material": "amorphous SiO₂/largely crystalline HfO₂ with an oxide layer of 75% Na and 25% In", "family": "dipole layers between amorphous silica and largely crystalline hafnia", "design": {"dopant": "In", "codopant": "Na", "share": 75}, "added_cations_1e14_per_cm2": {"In": 1.81, "Na": 5.44}, "method": "Learned potentials made this structure. NEP89 quenched the two films, and PET-MAD relaxed them, and then, with every mass set to 25 u, melted the middle of the stack at 5000 K, held it at 3200 K for 4.5 ps, cooled it to 1400 K in 9 ps and then to 100 K, and relaxed it. r²SCAN at 500 eV (PAW, Γ point, dipole correction) then relaxed it for up to 12 steps, towards 0.12 eV/Å. Atoms tagged 0 stayed where the potentials put them, and those tagged 2 moved as one body. The undoped stacks' and crystalline oxides' values were calculated beforehand in the DFT code, with the same PAW files. A threshold shift is the vacuum step of a blank, which is the same stack with a layer of HfO₂, less this stack's.", "check_against_measurements": "This method missed its check: for six elements, differences between mean shifts were 0.32 V off, where 0.25 was allowed and predicting no change gives 0.44. That supports a large change's direction, and not its size. The other quantities are unchecked. No measured shift was compared for In. No measured shift was compared for Na.", "limits": "There is no silicon channel, gate metal or fixed charge, and the layer was put at the interface by hand. The potentials have no explicit long-range electrostatics. PET-MAD's energies favour large dipoles more than r²SCAN's do, so it probably exaggerates differences between layers. The slab's free faces can set its gap. The melt's height is fixed by an assumed volume for each oxide, which the added thickness mostly repeats.", "note": "This is one small glass. Its step scatters from glass to glass by 0.6 to 1.2 V, depending on the layer, so only the mean of many is a prediction. A state's shares are as the DFT code divides it among the atoms, and another division would give other shares.", "zero_of_the_shifts": "The blank only adds HfO₂ to HfO₂, which should shift nothing, yet its vacuum step lies 0.26 ± 0.05 V from that of the stack with no layer, for an unknown cause. So the zero of these shifts is unsure by about that much, and those from the blank were mostly more negative than the measured ones.", "threshold_shift_of_all_cells_V": {"mean": -1.382, "standard_error": 0.087, "cells": 126, "mean_from_the_stack_with_no_layer": -1.115}, "r2SCAN": {"vacuum_step_hafnia_less_silica_eV": -0.708, "slab_gap_eV": 3.838, "highest_filled_state_shares": {"O": 0.92, "Si": 0.06, "Hf": 0.0, "Na": 0.02, "In": 0.0}, "lowest_empty_state_shares": {"O": 0.55, "Si": 0.06, "Hf": 0.14, "Na": 0.09, "In": 0.16}, "threshold_shift_V": -0.521, "largest_force_left_eV_per_angstrom": 0.038, "dopants": {"In": {"effective_coordination_number": 4.89, "oxygen_bond_angstrom": 2.12, "share_of_its_oxygens_on_Si": 0.27, "share_of_its_oxygens_on_Hf": 0.91}, "Na": {"effective_coordination_number": 4.25, "oxygen_bond_angstrom": 2.346, "share_of_its_oxygens_on_Si": 0.81, "share_of_its_oxygens_on_Hf": 0.19}}, "Si_O_Si_bridges": 43, "oxygens_on_one_Si": 10, "O_O_bonds": 0}, "structure_from_the_learned_potentials": {"cell_angstrom": [10.5, 10.5, 28.0], "elements": "O Si O O Si Si O O O O O Si O Si O Si O O Si O O O O Si Si O Si O Si O Si O O O Si Si O O Si O O O Si O Si O Si Si Si O O O Si Si O O O Si O O O O O O O Si O O O O O O O O O Hf Hf O O O O O O O O Hf O O O O O O O Hf O O O O O O Hf Hf O O O O Hf O Hf Hf O O O Hf Hf O O O O Hf O O O Hf O Hf O O O Hf Hf Hf O Hf O Hf O Hf Hf Hf Hf O O Hf Na Na O In O Na O O O In O Na Na Na", "tags": "10000011001001100010110110111100101010111001000100110000111000100000101021221112222212211222121221111221111112211112122111212222222222111122111111111111111111", "positions_angstrom": [[8.455, 9.713, 9.577], [5.124, 1.172, 6.133], [5.323, 3.706, 8.471], [8.865, 1.651, 5.836], [7.66, 2.62, 6.355], [10.136, 1.412, 6.806], [7.177, 8.56, 12.232], [3.986, 0.525, 10.219], [8.237, 4.099, 6.103], [4.528, 6.225, 8.477], [9.706, 9.44, 11.921], [8.641, 9.618, 7.963], [7.549, 8.554, 5.112], [2.102, 2.05, 13.191], [2.886, 3.16, 12.201], [0.167, 6.698, 8.497], [8.772, 8.165, 7.261], [3.753, 8.69, 8.938], [3.0, 10.046, 9.29], [9.89, 0.076, 7.685], [8.878, 3.14, 10.235], [2.15, 2.144, 14.825], [0.75, 8.021, 7.701], [8.707, 8.532, 12.941], [3.442, 10.233, 11.595], [2.434, 0.303, 7.997], [5.752, 7.924, 11.613], [5.248, 6.549, 12.122], [2.149, 4.144, 11.011], [3.386, 4.353, 9.925], [5.025, 7.752, 8.522], [9.002, 6.321, 5.293], [6.345, 2.034, 10.217], [10.246, 2.674, 7.835], [9.185, 10.301, 15.67], [6.013, 2.256, 8.668], [8.22, 1.438, 18.763], [3.163, 4.462, 7.074], [10.266, 2.551, 9.528], [1.626, 5.427, 11.752], [4.646, 9.203, 11.953], [3.552, 1.296, 5.753], [1.809, 5.321, 6.772], [2.82, 0.613, 12.771], [9.44, 5.14, 6.321], [1.423, 5.681, 8.325], [2.34, 0.419, 6.387], [7.7, 2.417, 11.119], [8.935, 7.883, 5.653], [7.305, 10.165, 7.239], [2.184, 9.583, 10.681], [8.019, 10.168, 16.844], [4.047, 4.688, 8.466], [1.264, 8.144, 6.152], [5.156, 1.198, 7.771], [0.493, 4.634, 6.051], [5.952, 8.012, 9.889], [9.287, 10.481, 10.778], [10.352, 1.001, 10.098], [9.471, 5.82, 7.799], [0.996, 1.225, 5.982], [10.416, 8.448, 5.248], [9.359, 7.12, 13.104], [2.024, 6.709, 5.905], [6.22, 2.295, 5.643], [6.49, 9.203, 6.191], [7.465, 2.416, 7.959], [5.609, 8.139, 7.046], [10.222, 7.052, 9.944], [2.268, 9.375, 5.865], [1.024, 3.329, 10.124], [5.518, 10.246, 5.456], [4.421, 5.032, 22.838], [1.097, 4.91, 15.348], [6.905, 10.281, 21.071], [8.38, 3.282, 22.458], [9.385, 6.763, 18.721], [6.41, 1.592, 15.4], [0.207, 6.883, 17.215], [1.655, 3.278, 21.072], [4.423, 8.53, 22.835], [6.902, 3.282, 21.075], [9.628, 3.29, 20.87], [4.423, 1.531, 22.835], [9.404, 1.32, 15.139], [5.79, 5.032, 21.365], [4.38, 10.283, 20.878], [3.014, 8.544, 19.015], [8.776, 9.316, 14.428], [1.655, 6.778, 21.074], [1.981, 1.526, 22.885], [9.675, 1.534, 22.824], [8.266, 8.578, 18.942], [0.542, 5.029, 21.357], [0.239, 3.014, 17.033], [7.235, 8.533, 22.886], [1.98, 5.026, 22.887], [0.21, 1.431, 19.164], [5.547, 10.212, 17.357], [5.524, 3.415, 17.34], [0.158, 3.194, 14.923], [0.545, 8.527, 21.355], [4.377, 6.784, 20.88], [5.544, 5.099, 19.269], [10.436, 9.9, 16.733], [0.283, 4.953, 19.03], [6.641, 1.631, 17.378], [3.005, 5.13, 19.004], [6.729, 8.491, 17.628], [0.545, 1.528, 21.354], [7.236, 1.53, 22.885], [8.175, 0.921, 11.536], [2.828, 3.519, 17.147], [9.44, 10.325, 18.732], [4.092, 3.351, 18.763], [1.981, 8.53, 22.886], [5.556, 8.482, 19.255], [6.904, 6.781, 21.076], [1.658, 10.279, 21.069], [1.589, 5.11, 17.369], [7.994, 6.744, 17.155], [5.509, 1.556, 19.196], [9.674, 5.034, 22.831], [9.445, 3.181, 18.668], [9.675, 8.53, 22.826], [8.381, 6.78, 22.459], [4.375, 3.287, 20.88], [9.628, 6.782, 20.87], [7.233, 5.031, 22.888], [3.126, 3.277, 22.464], [8.382, 10.28, 22.456], [5.792, 1.531, 21.364], [9.631, 10.282, 20.87], [3.128, 10.278, 22.461], [0.313, 8.625, 19.178], [6.826, 5.042, 17.706], [3.041, 1.574, 18.858], [4.121, 6.799, 18.756], [3.127, 6.777, 22.464], [5.793, 8.532, 21.363], [4.093, 10.344, 18.76], [2.618, 10.187, 17.124], [8.285, 5.023, 19.076], [1.565, 8.497, 17.571], [0.962, 7.704, 11.542], [5.22, 4.426, 11.634], [7.16, 3.223, 12.368], [1.91, 1.631, 17.05], [7.999, 3.381, 17.176], [6.311, 10.269, 10.433], [0.542, 2.436, 12.996], [5.535, 6.799, 17.274], [2.723, 6.857, 17.121], [7.671, 2.622, 14.342], [8.998, 4.118, 14.468], [9.522, 6.296, 15.179], [9.677, 5.5, 11.559], [2.598, 5.478, 13.77]]}, "structure_after_r2SCAN": {"cell_angstrom": [10.5, 10.5, 28.0], "elements": "O Si O O Si Si O O O O O Si O Si O Si O O Si O O O O Si Si O Si O Si O Si O O O Si Si O O Si O O O Si O Si O Si Si Si O O O Si Si O O O Si O O O O O O O Si O O O O O O O O O Hf Hf O O O O O O O O Hf O O O O O O O Hf O O O O O O Hf Hf O O O O Hf O Hf Hf O O O Hf Hf O O O O Hf O O O Hf O Hf O O O Hf Hf Hf O Hf O Hf O Hf Hf Hf Hf O O Hf Na Na O In O Na O O O In O Na Na Na", "tags": "10000011001001100010110110111100101010111001000100110000111000100000101021221112222212211222121221111221111112211112122111212222222222111122111111111111111111", "positions_angstrom": [[8.435, 9.775, 9.564], [5.124, 1.172, 6.133], [5.323, 3.706, 8.471], [8.865, 1.651, 5.836], [7.66, 2.62, 6.355], [10.136, 1.412, 6.806], [7.166, 8.555, 12.113], [4.013, 0.491, 10.211], [8.237, 4.099, 6.103], [4.528, 6.225, 8.477], [9.746, 9.484, 11.804], [8.641, 9.618, 7.963], [7.549, 8.554, 5.112], [2.165, 2.018, 13.025], [2.999, 3.097, 12.062], [0.167, 6.698, 8.497], [8.772, 8.165, 7.261], [3.753, 8.69, 8.938], [3.001, 10.042, 9.281], [9.89, 0.076, 7.685], [8.904, 3.184, 10.174], [2.092, 2.174, 14.636], [0.75, 8.021, 7.701], [8.712, 8.558, 12.744], [3.458, 10.179, 11.564], [2.434, 0.303, 7.997], [5.739, 7.876, 11.571], [5.226, 6.518, 12.132], [2.176, 4.128, 10.987], [3.4, 4.384, 9.911], [5.025, 7.752, 8.522], [9.002, 6.321, 5.293], [6.361, 2.003, 10.198], [10.246, 2.674, 7.835], [9.146, 10.491, 15.276], [6.013, 2.256, 8.668], [8.164, 1.663, 18.268], [3.163, 4.462, 7.074], [10.295, 2.589, 9.505], [1.665, 5.393, 11.765], [4.629, 9.128, 11.934], [3.552, 1.296, 5.753], [1.809, 5.321, 6.772], [2.874, 0.556, 12.75], [9.44, 5.14, 6.321], [1.423, 5.681, 8.325], [2.34, 0.419, 6.387], [7.712, 2.484, 11.054], [8.935, 7.883, 5.653], [7.305, 10.165, 7.239], [2.177, 9.576, 10.659], [7.965, 10.398, 16.439], [4.047, 4.688, 8.466], [1.264, 8.144, 6.152], [5.156, 1.198, 7.771], [0.493, 4.634, 6.051], [5.954, 7.981, 9.874], [9.308, 10.565, 10.724], [10.398, 1.04, 10.043], [9.471, 5.82, 7.799], [0.996, 1.225, 5.982], [10.416, 8.448, 5.248], [9.399, 7.171, 12.896], [2.024, 6.709, 5.905], [6.22, 2.295, 5.643], [6.49, 9.203, 6.191], [7.465, 2.416, 7.959], [5.609, 8.139, 7.046], [10.205, 7.042, 9.937], [2.268, 9.375, 5.865], [1.062, 3.378, 10.043], [5.518, 10.246, 5.456], [4.362, 5.186, 22.31], [1.228, 5.086, 14.889], [6.846, 10.434, 20.543], [8.321, 3.435, 21.929], [9.31, 6.924, 18.214], [6.338, 1.727, 14.917], [0.16, 7.02, 16.747], [1.596, 3.432, 20.544], [4.364, 8.684, 22.307], [6.844, 3.436, 20.547], [9.569, 3.443, 20.342], [4.364, 1.685, 22.307], [9.388, 1.488, 14.738], [5.732, 5.186, 20.837], [4.322, 10.437, 20.35], [2.944, 8.67, 18.549], [8.708, 9.388, 14.179], [1.597, 6.932, 20.546], [1.922, 1.68, 22.357], [9.616, 1.687, 22.296], [8.182, 8.729, 18.424], [0.483, 5.182, 20.829], [0.122, 3.322, 16.559], [7.176, 8.686, 22.358], [1.921, 5.179, 22.359], [0.184, 1.581, 18.572], [5.476, 10.345, 16.822], [5.442, 3.56, 16.823], [0.262, 3.415, 14.473], [0.486, 8.681, 20.826], [4.318, 6.937, 20.351], [5.483, 5.264, 18.733], [10.389, 10.081, 16.321], [0.201, 5.132, 18.574], [6.554, 1.736, 16.881], [2.953, 5.298, 18.514], [6.666, 8.637, 17.091], [0.487, 1.681, 20.826], [7.177, 1.684, 22.357], [8.229, 1.012, 11.514], [2.687, 3.601, 16.774], [9.341, 10.477, 18.247], [4.029, 3.482, 18.264], [1.922, 8.683, 22.357], [5.496, 8.621, 18.712], [6.846, 6.934, 20.547], [1.599, 10.432, 20.541], [1.542, 5.258, 16.936], [7.936, 6.902, 16.639], [5.446, 1.689, 18.669], [9.615, 5.187, 22.303], [9.324, 3.392, 18.145], [9.617, 8.683, 22.298], [8.322, 6.933, 21.93], [4.317, 3.44, 20.352], [9.569, 6.936, 20.342], [7.175, 5.184, 22.36], [3.067, 3.431, 21.936], [8.323, 10.433, 21.927], [5.734, 1.684, 20.836], [9.572, 10.435, 20.342], [3.069, 10.431, 21.933], [0.226, 8.779, 18.675], [6.723, 5.208, 17.152], [2.992, 1.692, 18.462], [4.07, 6.951, 18.231], [3.068, 6.931, 21.936], [5.735, 8.685, 20.835], [4.027, 10.472, 18.248], [2.546, 10.333, 16.688], [8.192, 5.16, 18.518], [1.522, 8.64, 17.105], [0.921, 7.653, 11.555], [5.172, 4.363, 11.602], [7.132, 3.385, 12.204], [1.668, 1.737, 16.805], [7.914, 3.564, 16.548], [6.34, 10.277, 10.54], [0.639, 2.417, 12.666], [5.468, 6.949, 16.715], [2.685, 7.017, 16.61], [7.727, 2.898, 14.192], [9.124, 4.316, 13.928], [9.512, 6.371, 14.875], [9.661, 5.42, 11.544], [2.97, 5.831, 13.602]]}, "run_times": ["melt and quench of 2 cells with the learned potential PET-MAD, 64 runs (158 atoms): 2,750 to 7,012 s each on 4 vCPUs (AMD EPYC, Intel Xeon).", "r²SCAN relaxation, 126 runs (158 atoms): 117 to 786 s each on 16 vCPUs (AMD EPYC, Intel Xeon).", "HSE06 single point, 4 runs (158 atoms): 365 to 646 s each on 16 vCPUs (AMD EPYC)."]}